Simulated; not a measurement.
{"formula": "Ba3MgNb2O9", "space_group": "P-3m1", "property": "the electronic and static permittivities, Born charges and optical vibrations at Γ", "method": {"name": "the dielectric response, starting from the crystal as relaxed in LDA", "program": "our DFT code", "run_in": "LDA", "as_run": ["Our DFT code calculated the response to a field and the vibrations at Γ by perturbation theory in LDA, for the relaxed crystal. The k-mesh may be coarse for the vibrations. It wasn't refined further, since a small error in their forces would change the static permittivity by under 4%."], "by_quantity": ["birefringence: LDA, of the electrons alone, at long wavelengths; in size", "refractive index: LDA, of the electrons alone, at long wavelengths"], "in_general": "Perturbation theory gives the electronic permittivity and, except in most magnets, the Born charges. Where it can't take the ground state's functional, another stands in. Harmonic vibrations give the ions' part. Against measurements, r²SCAN's electronic permittivity was typically 5% off (HSE06's 2%), at worst 31% high or 66% low, and the top frequency 3%. Across 120 crystals, r²SCAN's static permittivity was typically 4% off below 20, and 21% above. Our DFT code gives the electrons' response and force constants. A repeat uses VASP. Our own scripts take slopes where runs give only forces or Berry phases, impose symmetry and sum rules, find the modes, and apply Gonze and Lee's formulas."}, "notes": ["Our DFT code calculated the response to a field and the vibrations at Γ by perturbation theory in LDA, for the relaxed crystal. The k-mesh may be coarse for the vibrations. It wasn't refined further, since a small error in their forces would change the static permittivity by under 4%."], "values": {"electronic_permittivity": 4.94, "static_permittivity": 35.4, "refractive_index": 2.222, "birefringence": 0.034, "lowest_optical_vibration_at_Γ_in_cm⁻¹": 100, "highest_vibration_at_Γ_without_the_longitudinal_shift_in_cm⁻¹": 806, "highest_vibration_at_Γ_with_the_longitudinal_shift_in_cm⁻¹": 808}, "structure": {"cell": {"a": 5.696, "c": 6.992}, "sites": [["Ba", "1a", 0, 0, 0], ["Ba", "2d", "1/3", "2/3", 0.3347], ["Mg", "1b", 0, 0, 0.5], ["Nb", "2d", "1/3", "2/3", 0.8216], ["O", "3e", 0.5, 0, 0], ["O", "6i", 0.1705, 0.8295, 0.6735]], "relaxed_in": "LDA", "starting_structure": "a measured one from the Crystallography Open Database"}, "notes_on_the_results": {"notes": ["Electronic permittivity ε∞, with the ions held: 4.99 in the plane of a and b and 4.83 along c, with a mean of 4.94. Well below the gap and above the vibrations, the mean gives a refractive index of 2.222, and the birefringence is 0.034, with the lower index for a field along c.", "Born charges in e, as means over directions: Ba1 +2.76 (principal values +2.07, +3.10 and +3.10), Ba2 +2.83 (principal values +2.66, +2.66 and +3.16), Mg +2.83, Nb +6.63, O1 −3.00 (principal values −5.24, −1.91 and −1.84), O2 −2.58 (principal values −3.61, −2.08 and −2.06).", "Static permittivity, with the ions free and the cell held: 39.4 in the plane of a and b and 27.5 along c, with a mean of 35.4. Of the 30.5 that the ions add to the mean, 10.1 comes from the vibration at 139 cm⁻¹ (kinetic energy 44% Ba, 40% O and 14% Nb), 8.90 from that at 214 cm⁻¹ (61% O and 35% Nb) and 3.19 from that at 140 cm⁻¹ (45% Ba, 33% O and 20% Nb). The lowest vibration that adds 0.1 or more is at 100 cm⁻¹ (95% Ba), and adds 0.70. The polar vibrations' mean frequency, weighted by what each adds and taken over inverse squares, is 171 cm⁻¹.", "Optical vibrations at Γ, without the longitudinal shift, run from 100 to 806 cm⁻¹, and number 42. The lowest one's kinetic energy is 95% Ba, and the highest one's 99% O. With the field that a long polar wave brings, the highest frequency in any direction is 808 cm⁻¹."]}, "run_times": {"this_calculation": ["Our DFT code, LDA DFPT Γ-point phonons, permittivity and Born charges with their ground state (15 atoms, 4×4×4 k-mesh, 4×4×4 k-mesh for the density and further k-points of its own for the field's response): 26 s on 16 vCPUs (AMD EPYC)."]}}